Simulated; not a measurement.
{"material": "amorphous SiO₂/largely crystalline HfO₂ with an oxide layer of 50% B and 50% Ba, at 10.9×10¹⁴ cations/cm²", "family": "thinner and thicker dipole layers between amorphous silica and largely crystalline hafnia", "design": {"dopant": "B", "codopant": "Ba", "share": 50, "cations": 12}, "added_cations_1e14_per_cm2": {"B": 5.44, "Ba": 5.44}, "method": "Learned potentials made this structure. NEP89 quenched the two films, and PET-MAD relaxed them, and then, with every mass set to 25 u, melted the middle of the stack at 5000 K, held it at 3200 K for 4.5 ps, cooled it to 1400 K in 9 ps and then to 100 K, and relaxed it. r²SCAN at 500 eV (PAW, Γ point, dipole correction) then relaxed it for up to 12 steps, towards 0.12 eV/Å. Atoms tagged 0 stayed where the potentials put them, and those tagged 2 moved as one body. The undoped stacks' and crystalline oxides' values were calculated beforehand in the DFT code, with the same PAW files. A threshold shift is the vacuum step of a blank, which is the same stack with a layer of HfO₂, less this stack's. The blank's layer has as many cations as this one. What HSE06 adds to the blank is taken from a blank with eight. No cell was tested for whether bonds still join the silica to the hafnia.", "check_against_measurements": "At this dose the method failed its check. With La, Al and Y, mean shifts from the blank were 0.37 V off, where predicting no shift gives 0.29, though the three came out in the measured order. From the stack with no layer, which wasn't the check's zero, they were 0.20 V off. The measured values were interpolated or scaled from other doses, and the other elements and quantities are unchecked at this one. No measured shift was compared for B. No measured shift was compared for Ba.", "limits": "There is no silicon channel, gate metal or fixed charge, and the layer was put at the interface by hand. The potentials have no explicit long-range electrostatics. PET-MAD's energies favour large dipoles more than r²SCAN's do, so it probably exaggerates differences between layers. The slab's free faces can set its gap. The melt's height is fixed by an assumed volume for each oxide, which the added thickness mostly repeats.", "note": "This is one small glass. Its step scatters from glass to glass by 0.6 to 1.2 V, depending on the layer, so only the mean of many is a prediction. A state's shares are as the DFT code divides it among the atoms, and another division would give other shares.", "zero_of_the_shifts": "The blank only adds HfO₂ to HfO₂, which should shift nothing, yet its vacuum step lies 0.41 ± 0.05 V from that of the stack with no layer, for an unknown cause. So the zero of these shifts is unsure by about that much, and those from the blank were mostly more negative than the measured ones.", "threshold_shift_of_all_cells_V": {"mean": -1.171, "standard_error": 0.091, "cells": 126, "mean_from_the_stack_with_no_layer": -0.758}, "r2SCAN": {"vacuum_step_hafnia_less_silica_eV": 0.137, "slab_gap_eV": 4.051, "highest_filled_state_shares": {"O": 0.95, "Si": 0.01, "Hf": 0.01, "B": 0.03, "Ba": 0.01}, "lowest_empty_state_shares": {"O": 0.69, "Si": 0.28, "Hf": 0.0, "B": 0.0, "Ba": 0.02}, "threshold_shift_V": -1.249, "largest_force_left_eV_per_angstrom": 0.777, "dopants": {"B": {"effective_coordination_number": 3.12, "oxygen_bond_angstrom": 1.391, "share_of_its_oxygens_on_Si": 0.22, "share_of_its_oxygens_on_Hf": 0.61}, "Ba": {"effective_coordination_number": 5.2, "oxygen_bond_angstrom": 2.67, "share_of_its_oxygens_on_Si": 0.2, "share_of_its_oxygens_on_Hf": 0.7}}, "Si_O_Si_bridges": 44, "oxygens_on_one_Si": 8, "O_O_bonds": 0}, "structure_from_the_learned_potentials": {"cell_angstrom": [10.5, 10.5, 31.0], "elements": "O O O Si O Si Si Si O O O O O O Si O Si Si O O O O O O Si O Si O O Si Si Si O Si O O O Si Si O O O O O O O O Si O O O Si O Si O O O O O O Si O Si O Si O Si O Si O Si O O O O O O O Hf O O O O O O Hf Hf Hf O Hf O Hf O O Hf O O O O O O O O O O Hf O O Hf O O O O Hf O Hf Hf O O O O Hf O Hf O O Hf O O O Hf Hf O O Hf Hf Hf Hf O Hf Hf O O Hf O B Ba O O O Ba O O Ba B O Ba O O O B O B B O O Ba B Ba O O", "tags": "101000111111111001111000110001010101111100111011101011100000001001110000112112112122122211111222121211211222112211112222212112211111212222212221111111111111111111111111111", "positions_angstrom": [[5.82, 7.573, 11.683], [4.009, 0.845, 6.042], [3.928, 4.35, 18.907], [4.506, 9.771, 6.157], [3.148, 3.468, 6.509], [2.521, 4.906, 7.106], [2.994, 4.78, 9.963], [8.862, 3.0, 9.504], [3.341, 8.543, 11.182], [9.165, 8.868, 10.446], [7.864, 4.977, 12.419], [0.242, 9.33, 13.242], [1.495, 4.183, 9.882], [2.478, 9.404, 13.985], [5.424, 1.913, 12.585], [4.399, 2.02, 8.402], [7.486, 9.611, 6.348], [4.172, 2.074, 10.019], [3.845, 1.962, 13.039], [2.825, 1.382, 10.674], [4.857, 9.757, 12.838], [7.993, 0.663, 6.207], [10.472, 0.589, 6.591], [8.596, 8.468, 5.934], [4.897, 8.907, 11.477], [5.926, 5.209, 10.572], [9.773, 7.464, 6.49], [3.448, 8.718, 5.446], [9.188, 4.302, 8.619], [2.452, 1.835, 12.21], [3.411, 1.947, 7.104], [6.784, 4.186, 11.494], [0.634, 7.739, 5.6], [8.9, 6.057, 11.765], [2.069, 1.305, 7.763], [1.544, 3.214, 12.272], [1.534, 7.132, 12.722], [4.135, 9.422, 14.315], [2.188, 7.409, 11.246], [7.54, 3.172, 10.432], [2.666, 6.396, 6.398], [0.243, 10.16, 8.987], [8.031, 6.593, 10.481], [3.97, 3.618, 10.47], [0.177, 7.389, 15.093], [9.349, 5.873, 6.417], [5.609, 9.667, 10.192], [0.208, 7.696, 13.561], [1.081, 7.792, 10.162], [8.902, 1.745, 8.485], [5.403, 1.571, 10.969], [9.834, 4.478, 7.131], [3.01, 6.016, 10.991], [0.559, 3.834, 11.127], [10.005, 2.681, 10.646], [1.863, 9.152, 7.286], [10.144, 7.732, 8.067], [6.03, 9.548, 5.575], [9.42, 3.087, 6.325], [0.948, 4.583, 7.279], [9.185, 1.55, 6.885], [3.348, 5.159, 8.463], [6.398, 6.74, 10.401], [7.209, 9.273, 7.911], [2.166, 7.961, 6.171], [5.833, 3.506, 12.6], [10.336, 8.617, 9.436], [10.238, 5.176, 11.465], [1.078, 0.036, 7.647], [4.611, 9.432, 7.754], [5.838, 8.989, 8.709], [5.655, 7.423, 9.097], [5.614, 2.184, 19.815], [1.861, 5.213, 15.998], [1.624, 4.276, 25.502], [6.654, 1.204, 13.345], [0.489, 6.041, 19.817], [4.063, 0.767, 25.552], [9.757, 1.71, 16.257], [8.279, 4.208, 21.791], [1.66, 2.529, 23.545], [8.259, 9.458, 19.77], [1.623, 0.776, 25.498], [6.876, 7.77, 25.503], [8.229, 0.813, 21.444], [5.501, 4.27, 24.029], [0.253, 4.272, 24.027], [8.169, 6.019, 25.126], [0.615, 4.487, 21.868], [6.864, 2.481, 21.422], [6.171, 0.51, 17.94], [1.708, 6.204, 21.406], [8.018, 7.678, 21.512], [4.066, 4.269, 25.553], [5.501, 0.768, 24.03], [9.314, 0.772, 25.554], [0.406, 9.511, 19.745], [1.662, 9.52, 23.544], [3.058, 0.346, 20.616], [9.317, 4.271, 25.552], [8.438, 5.818, 19.804], [0.511, 7.839, 21.815], [9.632, 2.524, 23.736], [9.098, 0.847, 17.938], [8.348, 3.097, 16.744], [8.167, 9.518, 25.128], [9.637, 9.524, 23.739], [4.384, 2.518, 23.739], [9.665, 0.782, 20.003], [3.405, 5.393, 20.846], [6.911, 6.021, 23.543], [9.635, 6.021, 23.733], [8.147, 2.778, 19.723], [2.982, 1.161, 16.408], [3.318, 10.183, 17.8], [7.091, 2.275, 18.086], [8.166, 2.521, 25.129], [4.386, 9.518, 23.736], [6.912, 9.515, 23.546], [6.876, 4.273, 25.499], [1.625, 7.769, 25.496], [4.517, 0.457, 19.193], [1.662, 6.017, 23.54], [9.465, 7.712, 19.943], [3.685, 2.19, 18.083], [4.386, 6.018, 23.736], [0.25, 0.774, 24.029], [5.238, 9.156, 20.097], [0.436, 0.653, 21.826], [5.74, 4.183, 21.933], [1.662, 9.649, 21.356], [9.697, 4.245, 20.396], [9.317, 7.769, 25.549], [5.766, 0.708, 21.948], [0.253, 7.77, 24.024], [5.504, 7.768, 24.029], [2.917, 6.018, 25.125], [2.916, 2.52, 25.128], [4.066, 7.768, 25.553], [7.004, 5.84, 21.352], [2.917, 9.517, 25.127], [6.909, 2.519, 23.546], [6.873, 0.769, 25.499], [7.041, 9.561, 21.401], [8.717, 1.212, 14.572], [4.385, 5.238, 19.88], [3.79, 5.585, 14.485], [5.604, 3.484, 17.399], [3.19, 8.081, 21.049], [5.472, 7.79, 21.903], [2.63, 2.767, 21.146], [9.416, 7.69, 17.975], [7.122, 9.988, 14.996], [9.677, 5.488, 16.597], [4.554, 8.294, 20.996], [4.466, 7.984, 14.9], [7.113, 8.864, 17.218], [9.338, 7.174, 12.823], [1.426, 0.752, 12.826], [2.806, 3.054, 15.59], [4.475, 3.361, 18.129], [0.181, 2.558, 19.82], [1.44, 10.0, 13.39], [7.462, 0.607, 14.425], [1.077, 0.618, 16.208], [0.486, 3.302, 16.136], [8.946, 0.277, 11.816], [1.742, 3.867, 15.924], [1.239, 8.642, 17.203], [5.575, 5.867, 19.863], [4.258, 0.249, 15.216]]}, "structure_after_r2SCAN": {"cell_angstrom": [10.5, 10.5, 31.0], "elements": "O O O Si O Si Si Si O O O O O O Si O Si Si O O O O O O Si O Si O O Si Si Si O Si O O O Si Si O O O O O O O O Si O O O Si O Si O O O O O O Si O Si O Si O Si O Si O Si O O O O O O O Hf O O O O O O Hf Hf Hf O Hf O Hf O O Hf O O O O O O O O O O Hf O O Hf O O O O Hf O Hf Hf O O O O Hf O Hf O O Hf O O O Hf Hf O O Hf Hf Hf Hf O Hf Hf O O Hf O B Ba O O O Ba O O Ba B O Ba O O O B O B B O O Ba B Ba O O", "tags": "101000111111111001111000110001010101111100111011101011100000001001110000112112112122122211111222121211211222112211112222212112211111212222212221111111111111111111111111111", "positions_angstrom": [[5.85, 7.572, 11.68], [4.009, 0.845, 6.042], [3.815, 4.724, 18.558], [4.506, 9.771, 6.157], [3.148, 3.468, 6.509], [2.521, 4.906, 7.106], [3.007, 4.812, 9.974], [8.867, 3.004, 9.501], [3.353, 8.589, 11.204], [9.23, 8.82, 10.466], [7.874, 5.012, 12.397], [0.256, 9.368, 13.259], [1.506, 4.22, 9.891], [2.469, 9.415, 14.098], [5.437, 1.957, 12.505], [4.399, 2.02, 8.402], [7.486, 9.611, 6.348], [4.152, 2.102, 10.002], [3.872, 1.974, 12.969], [2.797, 1.415, 10.633], [4.868, 9.674, 12.933], [7.993, 0.663, 6.207], [10.472, 0.589, 6.591], [8.596, 8.468, 5.934], [4.913, 8.9, 11.52], [5.95, 5.207, 10.537], [9.773, 7.464, 6.49], [3.448, 8.718, 5.446], [9.188, 4.302, 8.619], [2.464, 1.86, 12.183], [3.411, 1.947, 7.104], [6.806, 4.206, 11.479], [0.634, 7.739, 5.6], [8.904, 6.086, 11.734], [2.069, 1.305, 7.763], [1.521, 3.201, 12.272], [1.487, 7.192, 12.655], [4.128, 9.548, 14.433], [2.218, 7.437, 11.23], [7.559, 3.173, 10.431], [2.666, 6.396, 6.398], [0.243, 10.16, 8.987], [8.041, 6.6, 10.44], [3.973, 3.64, 10.465], [0.113, 7.442, 15.057], [9.349, 5.873, 6.417], [5.615, 9.652, 10.208], [0.197, 7.717, 13.522], [1.167, 7.815, 10.081], [8.902, 1.745, 8.485], [5.396, 1.584, 10.907], [9.834, 4.478, 7.131], [3.045, 6.068, 10.952], [0.569, 3.855, 11.129], [10.037, 2.693, 10.611], [1.863, 9.152, 7.286], [10.144, 7.732, 8.067], [6.03, 9.548, 5.575], [9.42, 3.087, 6.325], [0.948, 4.583, 7.279], [9.185, 1.55, 6.885], [3.348, 5.159, 8.463], [6.408, 6.743, 10.39], [7.209, 9.273, 7.911], [2.166, 7.961, 6.171], [5.874, 3.517, 12.579], [10.379, 8.6, 9.433], [10.237, 5.19, 11.456], [1.078, 0.036, 7.647], [4.611, 9.432, 7.754], [5.838, 8.989, 8.709], [5.655, 7.423, 9.097], [5.159, 2.851, 19.434], [1.724, 5.399, 16.267], [1.262, 4.701, 25.187], [6.662, 1.164, 13.17], [0.185, 6.438, 19.5], [3.7, 1.192, 25.236], [9.622, 2.029, 16.015], [7.903, 4.642, 21.522], [1.297, 2.954, 23.23], [8.04, 9.893, 19.556], [1.26, 1.201, 25.183], [6.513, 8.196, 25.187], [7.882, 1.3, 21.136], [5.138, 4.695, 23.713], [-0.11, 4.698, 23.711], [7.806, 6.444, 24.811], [0.256, 4.917, 21.569], [6.501, 2.978, 21.101], [5.997, 0.781, 18.015], [1.388, 6.615, 21.103], [7.686, 8.12, 21.233], [3.703, 4.694, 25.237], [5.138, 1.193, 23.714], [8.951, 1.197, 25.239], [0.16, 9.928, 19.452], [1.299, 9.946, 23.229], [2.771, 0.738, 20.486], [8.954, 4.696, 25.237], [8.104, 6.262, 19.541], [0.16, 8.238, 21.495], [9.27, 2.949, 23.421], [8.851, 1.29, 17.726], [8.118, 3.37, 16.371], [7.804, 9.944, 24.812], [9.274, 9.949, 23.423], [4.021, 2.944, 23.424], [9.39, 1.146, 19.762], [3.044, 5.773, 20.45], [6.548, 6.446, 23.228], [9.272, 6.446, 23.418], [7.756, 3.292, 19.423], [2.837, 1.423, 16.303], [3.112, 10.472, 17.715], [6.997, 2.518, 17.774], [7.803, 2.946, 24.814], [4.023, 9.943, 23.421], [6.549, 9.94, 23.23], [6.513, 4.698, 25.184], [1.262, 8.195, 25.181], [4.256, 0.848, 19.116], [1.299, 6.443, 23.225], [9.182, 8.133, 19.696], [3.421, 2.461, 17.994], [4.023, 6.444, 23.421], [-0.113, 1.2, 23.714], [4.942, 9.472, 19.864], [0.11, 1.06, 21.514], [5.366, 4.641, 21.603], [1.359, 10.038, 21.095], [9.333, 4.682, 20.141], [8.954, 8.194, 25.234], [5.402, 1.162, 21.493], [-0.11, 8.195, 23.709], [5.141, 8.193, 23.714], [2.554, 6.443, 24.809], [2.553, 2.945, 24.812], [3.703, 8.193, 25.238], [6.647, 6.314, 21.068], [2.554, 9.942, 24.811], [6.546, 2.944, 23.231], [6.51, 1.195, 25.184], [6.746, 10.008, 21.107], [8.735, 1.413, 14.307], [4.093, 5.644, 19.563], [4.169, 5.572, 15.89], [5.403, 3.626, 17.153], [2.864, 8.439, 20.791], [5.135, 8.089, 21.629], [2.187, 3.169, 20.792], [9.124, 8.098, 17.749], [7.121, 10.384, 15.184], [9.571, 5.756, 16.639], [4.235, 8.615, 20.721], [4.535, 8.269, 15.286], [6.622, 9.041, 17.154], [9.32, 7.211, 12.789], [1.502, 0.723, 12.796], [2.653, 3.313, 15.461], [4.469, 3.467, 18.231], [-0.189, 2.995, 19.505], [1.469, 10.001, 13.407], [7.473, 0.811, 14.325], [0.932, 0.912, 16.042], [0.287, 3.611, 15.8], [8.968, 0.303, 11.732], [1.583, 4.131, 15.849], [1.02, 8.948, 17.03], [5.235, 6.376, 19.549], [4.173, 0.476, 15.173]]}, "run_times": ["melt and quench of 2 cells with the learned potential PET-MAD, 64 runs (171 atoms): 2,115 to 7,243 s each on 4 vCPUs (AMD EPYC, Intel Xeon).", "r²SCAN relaxation, 126 runs (171 atoms): 145 to 894 s each on 16 vCPUs (AMD EPYC, Intel Xeon).", "HSE06 single point, 4 runs (171 atoms): 556 to 896 s each on 16 vCPUs (AMD EPYC, Intel Xeon)."]}